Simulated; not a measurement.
{"material": "amorphous Y₂O₃ on monolayer MoSe₂", "family": "amorphous insulators on monolayer channels", "design": {"channel": "MoSe2", "host": "Y", "guest": null, "share": 0.4, "nitrogen": 0}, "what": "one periodic stack of amorphous Y₂O₃ and monolayer MoSe₂, with two interfaces", "formula": "Mo12Y46H8O73Se24", "method": "A stack is periodic, with one perfect trigonal prismatic sheet of 12 formula units between the two faces of a film of the insulator. The film was melted and quenched alone by the learned potential PET-MAD, with every mass set to 25 u, and four hydrogens on each face, which extra anions balance (two H₂O in an oxide). Restraints kept it within 21 Å, the anions apart, and each hydrogen on an anion near its face. That potential, with D3's dispersion, laid the sheet on the film and set the stack's height. Then r²SCAN+rVV10 relaxed its atoms for up to about eight steps at Γ, and r²SCAN at one other k-point lined up the sheet and the film's middle by the potentials at their atoms. The insulator's edges are medians over 6 cells of the glass alone, which PET-MAD quenched and r²SCAN relaxed. They are from PBE0 with 1/ε∞ of exact exchange, in one snapshot of PET-MAD's zero-point and 300 K vibrations. The sheet is cut from the 2H crystal, as r²SCAN+rVV10 relaxes that. Its edges are the free sheet's in HSE06, each moved as spin–orbit coupling moves r²SCAN's. The code is our DFT code, but for the crystal, the spin–orbit shifts and the glass's ε∞, which are VASP's.", "check_against_measurements": {"summary": "This method failed its check, against 20 barriers for holes by photoemission on MoS₂ and WS₂ of one or more layers. A change of insulator was 1.31 eV off (root mean square), where 0.5 was allowed and predicting no change gives 1.28. The values were 1.0 eV off, and the worst, one each of TiO₂ and ZnO, 2.5 eV. Three changes of channel on silica were 0.95 eV off, against 0.57. Six conduction edges by internal photoemission were from 0.4 eV too low to 1.4 eV too high. These figures are from before hydrogen was tethered to the anions in the melt. The channel's gap, which the barrier for electrons subtracts, is unchecked, as are the density, the permittivity and the bonds.", "properties": {}}, "caveats": ["The barriers rest on the dipoles of the film's faces, which the potential and the assumed amount of hydrogen set, and the standard errors leave that out. The potential feels no long-range field, and nothing keeps a film unpolarised. So a stack's barriers are for the film's middle, between faces whose own can differ by 2 eV. An insulator that is grown on a sheet may meet it quite differently, and its screening of the sheet's gap isn't included.", "A stack has a gap if r²SCAN gives it over 0.3 eV at its one k-point. The others are averaged in, and the mean is unsound if they are the majority.", "By our own rule, a cell is partly crystallised if its cations' strongest Bragg peak is over half a perfect crystal's. Glassy ones have 0.15 to 0.4 of it, and some lie between.", "The hybrid's gaps of these glasses can miss those of real films by about 2 eV either way. Silica's is 9.9 eV against a measured 8.9 (Afanas'ev and Stesmans, 2000).", "The quick quench leaves defects in some films, such as molecules of water, or silicon with under four anions."], "this_stack": {"electron_barrier_ev": 3.166, "hole_barrier_ev": 0.5, "r2scan_gap_at_one_k_point_ev": 0.951}, "mean_of_all_stacks": {"electron_barrier_ev": 2.875, "hole_barrier_ev": 0.791, "percent_with_a_gap": 100.0}, "partly_crystallised": false, "strongest_bragg_peak_of_the_cations": 0.463, "closest_pair_across_without_hydrogen": {"atoms": "Se–O", "angstrom": 3.09}, "hydrogens_on_no_anion": 0, "oxygens_with_two_or_more_hydrogens": 0, "quench_ps": 14.7, "structure_from_learned_potential": {"lattice_angstrom": [[11.46, 0.0, 0.0], [-5.73, 9.924, 0.0], [0.0, 0.0, 23.405]], "sites_fractional": [["Mo", 0.1753, 0.6977, 0.0597], ["Se", 0.8438, 0.3657, 0.9872], ["Se", 0.8391, 0.3634, 0.1296], ["Mo", 0.3396, 0.0309, 0.0568], ["Se", 0.01, 0.6976, 0.9891], ["Se", 0.0074, 0.6973, 0.1301], ["Mo", 0.1757, 0.1977, 0.0592], ["Se", 0.841, 0.8646, 0.989], ["Se", 0.8411, 0.8643, 0.13], ["Mo", 0.3417, 0.5309, 0.0589], ["Se", 0.0088, 0.1991, 0.99], ["Se", 0.0077, 0.197, 0.1303], ["Mo", 0.5092, 0.8673, 0.0573], ["Se", 0.1749, 0.5309, 0.9892], ["Se", 0.1759, 0.5316, 0.1306], ["Mo", 0.5076, 0.3645, 0.0567], ["Se", 0.172, 0.0309, 0.987], ["Se", 0.1758, 0.0312, 0.1297], ["Mo", 0.6759, 0.6981, 0.0583], ["Se", 0.3397, 0.3652, 0.9877], ["Se", 0.3427, 0.3634, 0.1288], ["Mo", 0.8406, 0.0307, 0.0591], ["Se", 0.508, 0.6973, 0.9875], ["Se", 0.5105, 0.703, 0.127], ["Mo", 0.6762, 0.198, 0.0566], ["Se", 0.3405, 0.8637, 0.9876], ["Se", 0.3421, 0.8671, 0.1283], ["Mo", 0.842, 0.5303, 0.0584], ["Se", 0.5073, 0.1974, 0.9857], ["Se", 0.5079, 0.1968, 0.1249], ["Mo", 0.0082, 0.8647, 0.0592], ["Se", 0.6768, 0.5322, 0.9866], ["Se", 0.6736, 0.5293, 0.128], ["Mo", 0.0076, 0.3653, 0.06], ["Se", 0.6767, 0.0312, 0.9862], ["Se", 0.674, 0.0327, 0.1289], ["O", 0.7203, 0.3222, 0.5469], ["O", 0.3788, 0.6474, 0.7915], ["O", 0.1015, 0.4241, 0.2906], ["Y", 0.3415, 0.303, 0.4607], ["O", 0.5182, 0.5226, 0.4574], ["Y", 0.3701, 0.9748, 0.6732], ["O", 0.1627, 0.0581, 0.8046], ["Y", 0.9682, 0.1721, 0.3009], ["Y", 0.8067, 0.5464, 0.5677], ["O", 0.0092, 0.6161, 0.7987], ["O", 0.7018, 0.2858, 0.3724], ["Y", 0.7385, 0.7096, 0.4668], ["O", 0.2686, 0.1238, 0.4024], ["O", 0.8005, 0.038, 0.6082], ["O", 0.7287, 0.0007, 0.3131], ["Y", 0.4518, 0.5549, 0.5502], ["Y", 0.3709, 0.293, 0.656], ["Y", 0.0399, 0.2835, 0.7111], ["Y", 0.282, 0.7983, 0.3295], ["Y", 0.8235, 0.8691, 0.8081], ["O", 0.9218, 0.7653, 0.5281], ["O", 0.3827, 0.3355, 0.56], ["Y", 0.6575, 0.2947, 0.7136], ["Y", 0.5041, 0.2011, 0.5637], ["O", 0.063, 0.6644, 0.3495], ["Y", 0.3048, 0.4346, 0.31], ["O", 0.2644, 0.5343, 0.5007], ["O", 0.5942, 0.1307, 0.6395], ["Y", 0.6788, 0.6033, 0.694], ["O", 0.4776, 0.8864, 0.7209], ["O", 0.901, 0.2336, 0.5192], ["O", 0.0883, 0.6482, 0.5337], ["O", 0.6292, 0.3258, 0.81], ["O", 0.8346, 0.2627, 0.2724], ["O", 0.3099, 0.0816, 0.6129], ["O", 0.9188, 0.4861, 0.6295], ["O", 0.5159, 0.2358, 0.2591], ["O", 0.4896, 0.4166, 0.3334], ["O", 0.3826, 0.664, 0.3319], ["O", 0.6388, 0.7729, 0.391], ["O", 0.935, 0.2252, 0.3857], ["O", 0.0463, 0.3615, 0.8667], ["Y", 0.8112, 0.8352, 0.5951], ["O", 0.4701, 0.5569, 0.2437], ["Y", 0.0753, 0.9986, 0.709], ["O", 0.6503, 0.7816, 0.6725], ["O", 0.7874, 0.5311, 0.324], ["O", 0.6545, 0.6238, 0.7967], ["O", 0.8202, 0.2307, 0.7074], ["Y", 0.7879, 0.542, 0.8207], ["O", 0.7843, 0.5285, 0.4653], ["O", 0.0224, 0.9741, 0.6117], ["O", 0.4251, 0.1814, 0.7233], ["O", 0.3526, 0.6296, 0.6074], ["O", 0.6539, 0.0631, 0.4458], ["O", 0.1881, 0.3644, 0.7816], ["Y", 0.0634, 0.9942, 0.438], ["Y", 0.1233, 0.8713, 0.5693], ["Y", 0.2913, 0.1139, 0.3098], ["Y", 0.7127, 0.9988, 0.705], ["Y", 0.1288, 0.5468, 0.6079], ["O", 0.5217, 0.7676, 0.5102], ["O", 0.8692, 0.6991, 0.642], ["Y", 0.9177, 0.4322, 0.3361], ["Y", 0.019, 0.6676, 0.4477], ["O", 0.9294, 0.801, 0.753], ["O", 0.918, 0.7653, 0.8668], ["Y", 0.1512, 0.5392, 0.8051], ["O", 0.9277, 0.0376, 0.8732], ["Y", 0.4294, 0.4903, 0.7982], ["Y", 0.6569, 0.9805, 0.528], ["Y", 0.5978, 0.7813, 0.2971], ["Y", 0.0839, 0.3562, 0.4543], ["O", 0.1893, 0.9149, 0.4804], ["Y", 0.4105, 0.178, 0.8163], ["Y", 0.6299, 0.4221, 0.3984], ["O", 0.478, 0.8925, 0.2602], ["O", 0.6031, 0.3984, 0.6435], ["Y", 0.775, 0.2859, 0.4611], ["Y", 0.4143, 0.6772, 0.693], ["O", 0.2646, 0.4115, 0.4013], ["Y", 0.6326, 0.4997, 0.2638], ["O", 0.4615, 0.9898, 0.5311], ["Y", 0.323, 0.7625, 0.5265], ["O", 0.4205, 0.0189, 0.3474], ["Y", 0.417, 0.6439, 0.4227], ["O", 0.161, 0.9047, 0.2929], ["O", 0.8183, 0.9303, 0.4929], ["O", 0.9208, 0.0492, 0.7381], ["O", 0.2418, 0.7228, 0.8622], ["Y", 0.1334, 0.8472, 0.8174], ["Y", 0.7846, 0.997, 0.4024], ["O", 0.3648, 0.9777, 0.8304], ["O", 0.6704, 0.9281, 0.7998], ["Y", 0.9951, 0.6509, 0.7035], ["Y", 0.8226, 0.2624, 0.6085], ["Y", 0.9432, 0.7744, 0.3192], ["Y", 0.4022, 0.0237, 0.4393], ["O", 0.1578, 0.2065, 0.6709], ["O", 0.9722, 0.4568, 0.4302], ["O", 0.3202, 0.7862, 0.4288], ["O", 0.1772, 0.8681, 0.7244], ["O", 0.0439, 0.3299, 0.6193], ["O", 0.9668, 0.002, 0.3565], ["O", 0.7473, 0.7213, 0.2713], ["Y", 0.1327, 0.2135, 0.848], ["Y", 0.0336, 0.1579, 0.5754], ["O", 0.3536, 0.3177, 0.8549], ["Y", 0.4628, 0.8609, 0.8156], ["O", 0.5057, 0.2438, 0.4664], ["O", 0.9243, 0.78, 0.4105], ["O", 0.4468, 0.4954, 0.7048], ["O", 0.6656, 0.6346, 0.5617], ["O", 0.7878, 0.5101, 0.732], ["O", 0.1481, 0.5509, 0.7073], ["O", 0.1854, 0.2242, 0.2835], ["O", 0.1254, 0.1868, 0.4899], ["Y", 0.6305, 0.1264, 0.3025], ["O", 0.2399, 0.7941, 0.6178], ["H", 0.4473, 0.5709, 0.2058], ["H", 0.0795, 0.4289, 0.2512], ["H", 0.5041, 0.21, 0.2193], ["H", 0.4539, 0.8836, 0.2205], ["H", 0.9924, 0.3589, 0.8987], ["H", 0.2367, 0.725, 0.9031], ["H", 0.9167, 0.7811, 0.9071], ["H", 0.8646, 0.0678, 0.8809]]}, "structure_after_r2scan": {"lattice_angstrom": [[11.46, 0.0, 0.0], [-5.73, 9.924, 0.0], [0.0, 0.0, 23.405]], "sites_fractional": [["Mo", 0.1087, 0.6872, 0.061], ["Se", 0.7764, 0.3548, 0.9874], ["Se", 0.7724, 0.3523, 0.1308], ["Mo", 0.2721, 0.0199, 0.0586], ["Se", 0.9426, 0.6854, 0.9904], ["Se", 0.9399, 0.6867, 0.1313], ["Mo", 0.1075, 0.1874, 0.0589], ["Se", 0.7742, 0.8538, 0.9878], ["Se", 0.7735, 0.8542, 0.1309], ["Mo", 0.2732, 0.5198, 0.0587], ["Se", 0.9403, 0.1885, 0.9891], ["Se", 0.9409, 0.1863, 0.1309], ["Mo", 0.4411, 0.8562, 0.0581], ["Se", 0.1066, 0.5212, 0.989], ["Se", 0.1085, 0.5198, 0.1316], ["Mo", 0.4395, 0.3542, 0.0572], ["Se", 0.1061, 0.02, 0.9877], ["Se", 0.1071, 0.021, 0.1306], ["Mo", 0.6091, 0.6882, 0.059], ["Se", 0.2721, 0.3541, 0.9868], ["Se", 0.2745, 0.3537, 0.1298], ["Mo", 0.774, 0.0201, 0.0589], ["Se", 0.4416, 0.6876, 0.9878], ["Se", 0.4406, 0.6897, 0.1281], ["Mo", 0.6079, 0.1882, 0.0575], ["Se", 0.2717, 0.8534, 0.9887], ["Se", 0.2759, 0.8565, 0.1308], ["Mo", 0.7744, 0.5189, 0.0591], ["Se", 0.4392, 0.1865, 0.9865], ["Se", 0.4391, 0.1875, 0.1272], ["Mo", 0.94, 0.854, 0.0597], ["Se", 0.6091, 0.5216, 0.9871], ["Se", 0.6074, 0.5185, 0.1285], ["Mo", 0.9406, 0.3544, 0.0604], ["Se", 0.6082, 0.0209, 0.9867], ["Se", 0.6083, 0.0233, 0.1291], ["O", 0.7389, 0.3233, 0.5472], ["O", 0.4024, 0.6499, 0.7882], ["O", 0.1198, 0.4274, 0.2894], ["Y", 0.3605, 0.305, 0.4608], ["O", 0.5382, 0.524, 0.4572], ["Y", 0.3896, 0.9773, 0.6727], ["O", 0.183, 0.0666, 0.8017], ["Y", 0.9873, 0.1715, 0.302], ["Y", 0.8241, 0.5475, 0.5686], ["O", 0.0376, 0.6278, 0.8031], ["O", 0.7223, 0.2895, 0.3716], ["Y", 0.7582, 0.7116, 0.4674], ["O", 0.2885, 0.1254, 0.4024], ["O", 0.8193, 0.0407, 0.6083], ["O", 0.7478, 0.0031, 0.3132], ["Y", 0.4701, 0.5565, 0.5501], ["Y", 0.3908, 0.2945, 0.6559], ["Y", 0.0621, 0.2928, 0.7106], ["Y", 0.3001, 0.7987, 0.3308], ["Y", 0.8392, 0.8742, 0.8054], ["O", 0.9399, 0.7647, 0.5281], ["O", 0.4026, 0.3371, 0.5597], ["Y", 0.6778, 0.2994, 0.7144], ["Y", 0.5236, 0.2031, 0.5635], ["O", 0.0812, 0.6666, 0.3499], ["Y", 0.3214, 0.4372, 0.3095], ["O", 0.2851, 0.5359, 0.4999], ["O", 0.6151, 0.1333, 0.6412], ["Y", 0.701, 0.6058, 0.6938], ["O", 0.4979, 0.8899, 0.72], ["O", 0.9188, 0.234, 0.5187], ["O", 0.1101, 0.6499, 0.5331], ["O", 0.6449, 0.3362, 0.8108], ["O", 0.8553, 0.2666, 0.2707], ["O", 0.3299, 0.085, 0.6134], ["O", 0.9384, 0.4897, 0.6294], ["O", 0.5404, 0.2406, 0.2576], ["O", 0.5076, 0.4186, 0.3324], ["O", 0.4013, 0.6654, 0.332], ["O", 0.6591, 0.7744, 0.3908], ["O", 0.9533, 0.2263, 0.3856], ["O", 0.0558, 0.3574, 0.8633], ["Y", 0.8302, 0.8385, 0.5953], ["O", 0.4878, 0.5599, 0.2423], ["Y", 0.092, 0.0026, 0.706], ["O", 0.6748, 0.7871, 0.6751], ["O", 0.8045, 0.5346, 0.3242], ["O", 0.6765, 0.6313, 0.7959], ["O", 0.8417, 0.2366, 0.7074], ["Y", 0.811, 0.5522, 0.82], ["O", 0.8024, 0.5286, 0.4655], ["O", 0.042, 0.9784, 0.6099], ["O", 0.4461, 0.1836, 0.724], ["O", 0.3728, 0.6315, 0.6081], ["O", 0.6717, 0.0643, 0.445], ["O", 0.2129, 0.3709, 0.7812], ["Y", 0.0842, 0.9964, 0.4382], ["Y", 0.1406, 0.8711, 0.5698], ["Y", 0.311, 0.116, 0.3102], ["Y", 0.7313, 0.0071, 0.7041], ["Y", 0.1495, 0.551, 0.6082], ["O", 0.5411, 0.7697, 0.5097], ["O", 0.8928, 0.7051, 0.6427], ["Y", 0.9369, 0.4361, 0.336], ["Y", 0.0357, 0.6676, 0.4483], ["O", 0.9512, 0.8038, 0.7546], ["O", 0.9355, 0.7784, 0.867], ["Y", 0.1751, 0.5441, 0.8061], ["O", 0.944, 0.0403, 0.8745], ["Y", 0.4512, 0.492, 0.7983], ["Y", 0.6756, 0.983, 0.5278], ["Y", 0.6175, 0.7842, 0.298], ["Y", 0.1034, 0.3591, 0.4543], ["O", 0.2097, 0.9174, 0.4812], ["Y", 0.4266, 0.1784, 0.8166], ["Y", 0.6484, 0.425, 0.3986], ["O", 0.4952, 0.8913, 0.2596], ["O", 0.6253, 0.4012, 0.6441], ["Y", 0.7931, 0.2884, 0.4612], ["Y", 0.4446, 0.6827, 0.6926], ["O", 0.284, 0.4129, 0.4005], ["Y", 0.6498, 0.5013, 0.2641], ["O", 0.4816, 0.9926, 0.5317], ["Y", 0.3419, 0.7653, 0.5254], ["O", 0.4396, 0.0219, 0.3466], ["Y", 0.437, 0.6451, 0.4225], ["O", 0.1789, 0.9077, 0.2934], ["O", 0.8377, 0.9326, 0.4932], ["O", 0.9389, 0.0522, 0.7382], ["O", 0.2941, 0.7089, 0.8708], ["Y", 0.1444, 0.8569, 0.8142], ["Y", 0.8041, 0.9989, 0.403], ["O", 0.3723, 0.9726, 0.8338], ["O", 0.6894, 0.9385, 0.801], ["Y", 0.0188, 0.655, 0.7033], ["Y", 0.8428, 0.2662, 0.6084], ["Y", 0.961, 0.778, 0.3201], ["Y", 0.4224, 0.0267, 0.439], ["O", 0.178, 0.2109, 0.6709], ["O", 0.9901, 0.4577, 0.4297], ["O", 0.3415, 0.7898, 0.428], ["O", 0.1958, 0.8753, 0.7229], ["O", 0.0638, 0.3335, 0.6184], ["O", 0.9847, 0.0021, 0.3563], ["O", 0.7657, 0.7241, 0.2696], ["Y", 0.1498, 0.2165, 0.845], ["Y", 0.0513, 0.1612, 0.5741], ["O", 0.3687, 0.3174, 0.8571], ["Y", 0.4801, 0.8624, 0.8143], ["O", 0.5271, 0.247, 0.466], ["O", 0.9426, 0.782, 0.4114], ["O", 0.4701, 0.4974, 0.705], ["O", 0.6837, 0.6371, 0.5633], ["O", 0.8129, 0.5153, 0.7329], ["O", 0.158, 0.5466, 0.7091], ["O", 0.2041, 0.2255, 0.2824], ["O", 0.1435, 0.189, 0.4885], ["Y", 0.651, 0.1302, 0.3039], ["O", 0.256, 0.7939, 0.6191], ["H", 0.4642, 0.5888, 0.2078], ["H", 0.0793, 0.4144, 0.252], ["H", 0.5263, 0.2106, 0.2184], ["H", 0.4658, 0.8821, 0.2206], ["H", 0.9835, 0.3425, 0.8886], ["H", 0.2626, 0.7482, 0.8988], ["H", 0.934, 0.8098, 0.9049], ["H", 0.8806, 0.0727, 0.8752]]}, "definitions": "The barrier for holes is the channel's valence edge less the insulator's, and that for electrons is the insulator's conduction edge less the channel's. By our own rule, the glass's valence edge passes over one filled level for every 20 anions, which in oxides usually puts it 0.2 to 0.7 eV under the highest, and with nitrogen can put it further. Its conduction edge passes over up to as many empty levels that are spread over fewer than ten atoms.", "run_times": ["r²SCAN and HSE06 on the channel in our DFT code, 2 runs (3 to 12 atoms): 10 to 58 s each on 16 vCPUs (AMD EPYC).", "melt, quench and vibrations of the glass with PET-MAD, 6 runs (100 atoms): 794 to 1,457 s each on 4 vCPUs (AMD EPYC, Intel Xeon).", "r²SCAN relaxation of the glass in our DFT code, 6 runs (100 atoms): 71 to 793 s each on 16 vCPUs (AMD EPYC, Intel Xeon).", "levels of the glass in our DFT code, once with HSE06 and twice with dielectric-dependent PBE0, 6 runs (100 atoms): 268 to 374 s each on 16 vCPUs (AMD EPYC, Intel Xeon).", "melt and quench of the film with PET-MAD, 16 runs (127 atoms): 957 to 2,877 s each on 4 vCPUs (AMD EPYC, Intel Xeon).", "relaxation of the sheet on the film with PET-MAD and D3, 16 runs (163 atoms): 253 to 617 s each on 4 vCPUs (AMD EPYC, Intel Xeon).", "r²SCAN+rVV10 relaxation of the stack in our DFT code, 16 runs (163 atoms): 69 to 204 s each on 16 vCPUs (AMD EPYC, Intel Xeon)."]}